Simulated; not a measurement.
{"subject": "A step of wet etching: the Ge–Ge bond of GeH₂(GeH₃)–GeH₃, attacked in water by NH₂O⁻, with 3 further water molecules", "context": "The cluster is a free molecule that stands for one site of germanium, with no lattice to hold it. The etchant is met in alkalis with hydroxylamine. Clusters and etchants are crossed systematically, so this needn't be a workable etch, and one step's rate isn't a film's etch rate.", "cluster_smiles": "[GeH3][GeH2:1][GeH3:2]", "etchant_smiles": "[O-:3]N", "numbered_atoms": "1 is the centre, 2 leaves it, and 3 or an atom like it attacks. Protons on N, O, S and halogens are free to move, so the names are of the starting forms.", "total_charge": -1, "method": {"search": "A learned potential (OrbMol-v2), with a correction for the solvent that we fitted to DFT, searched at random for the complexes, intermediates and saddles, with protons passing directly or by way of the other molecules. It kept only paths on which the named etchant breaks the named bond, though a water may bind the centre too, and which leave the cluster's other bonds whole. So an attack by another of the molecules, on another bond or on a capping group may be faster. Most of that search ran on a quicker network that we taught to copy the potential, which then refined the lowest. All structures are closed shells, so no path by way of radicals, or of the solid's own electrons and holes, was searched.", "structures_and_vibrations": "B3LYP-D4 in PySCF, in a C-PCM continuum of water with SMD's radii (but at least 2 Å for metals), then converged the lowest candidates, followed each saddle downhill to both its ends by relaxations in short steps, and gave the vibrations, by differences of its forces. Its basis is def2-SVP on H to F, and def2-TZVP on heavier atoms without the main groups' f functions, with diffuse functions on N, chalcogens and halogens. Every structure, vibration and energy here is from DFT or beyond. ", "energies": "Final energies are single points by PySCF, in the def2-TZVPD basis with density fitting, in SMD's continuum of water at 25 °C, with SMD18's radii for Br and I and at least 2 Å for each metal. Elements past Kr have def2's scalar-relativistic core potentials, and there is no other relativity, no spin–orbit coupling and no counterpoise correction. The second continuum is C-PCM, with 1.2 times the van der Waals radii (1.32 Å for H, and at least 2.4 Å for metals) and no surface tensions. The values in a vacuum are on the same structures. There most ions with two or more negative charges don't bind their last electrons, which only the basis holds in. CCSD(T) is a composite estimate of its basis limit in a vacuum, with ωB97M-V's solvation energy added: Hartree–Fock in quadruple zeta, MP2's correlation extrapolated from triple and quadruple zeta (both by PySCF), and Psi4's DLPNO-CCSD(T) less its local MP2 in triple zeta, with its normal cut-offs, but for a tight one on pairs and looser ones on triples. The bases are jun-cc-pV(n+d)Z for H, B to F and Al to Cl, cc-pwCVnZ for the d block, and aug-cc-pwCVnZ less its highest diffuse shell for the heavier p block, with core potentials from Cu on. The d block's outer cores and the heavier p block's d shells are correlated, and other cores are frozen. On 14 small reactions of ours, the local approximation was 0.014 eV (0.6% of their mean size) from canonical CCSD(T) on average, and at most 0.04 eV (3%), and bound every complex a little too weakly.", "charges_and_bond_orders": "Charges, Wiberg's bond orders (both in intrinsic atomic orbitals) and frontier levels are ωB97M-V's in SMD. Atoms are numbered by their lines in that point's own structure, and angles are in degrees.", "free_energies": "A free energy adds to each method's energy the zero-point and thermal terms of a rigid rotor and harmonic oscillator, with Grimme's free-rotor entropy for soft modes, at 1 mol/L. Each state is the lowest arrangement that was found for it, with no symmetry number or entropy of conformers, so values are for one bond. Changes of conformer and of hydrogen bonds, the moves of protons away from an intermediate's centre or within the reactants' and products' complexes, and a metal's uptake of water are all taken to be fast.", "barriers_and_rates": "The barrier is the largest rise in free energy along the path, from the separate reactants, their complex, or any intermediate that is reached before that rise's top. B3LYP-D4, with estimated thermal terms, judges which minima off the path are so reached. But where such a minimum seemed deep enough to raise the barrier, and its way in lay within about 30 kJ/mol of that top, ωB97M-V at 25 °C settles it for all methods. Every method's barrier is along the path that is lowest by ωB97M-V, which needn't be its own lowest. Rates are Eyring's, with no tunnelling or recrossing. The continuum is that of pure water at 25 °C at every temperature, which is a rough stand-in for a hot or concentrated bath, and its own entropy is counted in the energy. Bringing molecules together costs a gas's entropy here, so a barrier from the separate reactants probably grows too fast with temperature, by roughly 15 kJ/mol in 100 K, and these rates give no reliable activation energy."}, "known_errors": "These calculations missed their check against measurements, in every method. On 31 measured rates of molecules in water, ωB97M-V's barriers are 13 kJ/mol (17%) off on average, which is over a hundredfold in rate. It orders 49 of 53 clearly different pairs of molecules' rates rightly, but its differences are about as far off as the measured ones are large. Against 19 etch rates of Si, Ge and their compounds, each taken as one site's barrier, it's 27 kJ/mol (30%) off, and orders only 16 of 21 clear pairs rightly, so it doesn't predict selectivities. Its 22 activation energies are 30 kJ/mol (51%) too low on average. No molecule tested an oxidation, fluoride's attack on Si, or any bond of Si or Ge but Si–O, and nothing tested HfO₂, ZrO₂, a low-k film or any III–V compound but AlN. For bonds of Ge, ωB97M-V rightly makes SiGe slower than Si in TMAH, but with a barrier 40 kJ/mol (46%) too high. That of Ge in H₂O₂ is 57 (83%) too high, which wrongly makes it slower than Si there, though it really etches far faster. In our own tests, three new searches in place of the one, with an earlier and less thorough way of following them up, moved 102 barriers by 4 kJ/mol (6%) on average, 13 of them by over 10, and by at most 26. Converging and vibrating the structures again in a triple-zeta basis on every atom moved 21 smaller cases' barriers by 1.2 kJ/mol (1.4%) on average, and by at most 4. The forces leave out the grid's response. Adding it, on a finer grid, moved 34 structures' free energies by 0.3 kJ/mol on average (0.4% of a typical barrier), and by at most 3.", "separate_reactants": {"about": "The zero of every level is the cluster alone at 1 mol/L, and the etchant together with its waters at 1 mol/L, each in the continuum. The etchant's waters are arranged as in a further search, for forms with fewer hydrogen bonds, whose softer vibrations lower the free energy. ", "cluster": {"centre": "Ge2", "centre's_charge": 0.15, "centre's_neighbours": [{"atoms": "Ge2–Ge3", "group": "GeH₃, which leaves", "length_ang": 2.437, "bond_order": 0.99, "charge": 0.28}, {"atoms": "Ge2–Ge1", "group": "GeH₃", "length_ang": 2.437, "bond_order": 0.99, "charge": 0.28, "angle_from_the_leaving_atom": 111}, {"atoms": "Ge2–H7", "group": "H", "length_ang": 1.546, "bond_order": 0.97, "charge": -0.08, "angle_from_the_leaving_atom": 110}, {"atoms": "Ge2–H8", "group": "H", "length_ang": 1.546, "bond_order": 0.97, "charge": -0.08, "angle_from_the_leaving_atom": 110}], "highest_filled_eV": -9.348, "lowest_empty_eV": 1.337}, "etchant_with_its_waters": {"molecules": "H₂NO⁻ + 3 H₂O", "highest_filled_eV": -8.154, "imaginary_modes_counted_as_real_per_cm": ["20i"]}}, "mechanism": "direct: no adduct of the new group was found to lie on the path", "lowest_path_found": [{"point": "the reactants' complex", "molecules": "Ge₃H₈ + H₂NO⁻ + 3 H₂O", "free_energy_at_25_C_kJ_per_mol": {"ωB97M-V": 26.8, "PBE0-D3(BJ)": 23.5, "r²SCAN-D4": 25.8, "LC-ωPBE-D3(BJ)": 24.3, "ωB97M-V in C-PCM": 46.2}, "energy_without_thermal_terms_by_ωB97M-V_kJ_per_mol": -28.5, "centre": "Ge2", "centre's_charge": 0.14, "centre's_neighbours": [{"atoms": "Ge2–Ge3", "group": "GeH₃, which leaves", "length_ang": 2.435, "bond_order": 1.0, "charge": 0.27}, {"atoms": "Ge2–Ge1", "group": "GeH₃", "length_ang": 2.436, "bond_order": 0.99, "charge": 0.27, "angle_from_the_leaving_atom": 112}, {"atoms": "Ge2–H12", "group": "H", "length_ang": 1.547, "bond_order": 0.97, "charge": -0.07, "angle_from_the_leaving_atom": 109}, {"atoms": "Ge2–H13", "group": "H", "length_ang": 1.546, "bond_order": 0.96, "charge": -0.08, "angle_from_the_leaving_atom": 110}]}, {"point": "held point 1", "what": "No lower saddle was found for this part, in which Ge2–O4 forms and Ge2–Ge3 breaks. In its place this is the structure relaxed with Ge2–Ge3 held apart, from which DFT falls to the bonded side when it's let go.", "force_left_on_that_bond_eV_per_ang": 0.07, "free_energy_at_25_C_kJ_per_mol": {"ωB97M-V": 83.8, "PBE0-D3(BJ)": 94.8, "r²SCAN-D4": 93.8, "LC-ωPBE-D3(BJ)": 102.9, "ωB97M-V in C-PCM": 84.6}, "energy_without_thermal_terms_by_ωB97M-V_kJ_per_mol": 24.1, "centre": "Ge2", "centre's_charge": 0.66, "centre's_neighbours": [{"atoms": "Ge2–Ge3", "group": "GeH₃, which leaves", "length_ang": 3.998, "bond_order": 0, "charge": -0.41}, {"atoms": "Ge2–Ge1", "group": "GeH₃", "length_ang": 2.439, "bond_order": 0.97, "charge": 0.25, "angle_from_the_leaving_atom": 71}, {"atoms": "Ge2–O4", "group": "O(N)", "length_ang": 1.869, "bond_order": 0.66, "charge": -0.59, "hydrogen_bonds_accepted": 1, "angle_from_the_leaving_atom": 172}, {"atoms": "Ge2–H12", "group": "H", "length_ang": 1.539, "bond_order": 0.95, "charge": -0.08, "angle_from_the_leaving_atom": 88}, {"atoms": "Ge2–H13", "group": "H", "length_ang": 1.536, "bond_order": 0.94, "charge": -0.09, "angle_from_the_leaving_atom": 71}]}, {"point": "intermediate 1", "what": "an intermediate with the bond broken and a new group on the centre", "molecules": "Ge₂H₇NO + GeH₃⁻ + 3 H₂O", "free_energy_at_25_C_kJ_per_mol": {"ωB97M-V": 79.7, "PBE0-D3(BJ)": 87.4, "r²SCAN-D4": 87.5, "LC-ωPBE-D3(BJ)": 98.3, "ωB97M-V in C-PCM": 86.3}, "energy_without_thermal_terms_by_ωB97M-V_kJ_per_mol": 21.4, "centre": "Ge2", "centre's_charge": 0.67, "centre's_neighbours": [{"atoms": "Ge2–Ge3", "group": "GeH₃, which leaves", "length_ang": 5.132, "bond_order": 0, "charge": -0.42}, {"atoms": "Ge2–Ge1", "group": "GeH₃", "length_ang": 2.439, "bond_order": 0.97, "charge": 0.25, "angle_from_the_leaving_atom": 54}, {"atoms": "Ge2–O4", "group": "O(N)", "length_ang": 1.86, "bond_order": 0.67, "charge": -0.59, "hydrogen_bonds_accepted": 1, "angle_from_the_leaving_atom": 56}, {"atoms": "Ge2–H12", "group": "H", "length_ang": 1.538, "bond_order": 0.95, "charge": -0.08, "angle_from_the_leaving_atom": 117}, {"atoms": "Ge2–H13", "group": "H", "length_ang": 1.541, "bond_order": 0.94, "charge": -0.09, "angle_from_the_leaving_atom": 129}], "imaginary_modes_counted_as_real_per_cm": ["34i", "20i"]}, {"point": "saddle 1", "what": "Between the two ends of its descents, H19 moves from O6 to Ge3.", "unstable_mode_per_cm": "1238i", "that_mode_mostly_changes": ["O6–H19", "Ge3–H19"], "free_energy_at_25_C_kJ_per_mol": {"ωB97M-V": 124.7, "PBE0-D3(BJ)": 128.2, "r²SCAN-D4": 117.4, "LC-ωPBE-D3(BJ)": 136.0, "ωB97M-V in C-PCM": 124.0}, "energy_without_thermal_terms_by_ωB97M-V_kJ_per_mol": 75.5, "centre": "Ge2", "centre's_charge": 0.68, "centre's_neighbours": [{"atoms": "Ge2–Ge3", "group": "GeH₄, which leaves", "length_ang": 6.236, "bond_order": 0, "charge": -0.02}, {"atoms": "Ge2–Ge1", "group": "GeH₃", "length_ang": 2.434, "bond_order": 0.97, "charge": 0.27, "angle_from_the_leaving_atom": 26}, {"atoms": "Ge2–O4", "group": "O(N)", "length_ang": 1.856, "bond_order": 0.67, "charge": -0.57, "hydrogen_bonds_accepted": 2, "angle_from_the_leaving_atom": 78}, {"atoms": "Ge2–H12", "group": "H", "length_ang": 1.542, "bond_order": 0.94, "charge": -0.1, "angle_from_the_leaving_atom": 118}, {"atoms": "Ge2–H13", "group": "H", "length_ang": 1.542, "bond_order": 0.94, "charge": -0.1, "angle_from_the_leaving_atom": 129}], "other_changing_bonds": [{"atoms": "Ge3–H19", "length_ang": 1.747, "bond_order": 0.68}, {"atoms": "O6–H19", "length_ang": 1.378, "bond_order": 0.29}]}, {"point": "the products' complex", "molecules": "Ge₂H₈NO₂⁻ + GeH₄ + 2 H₂O", "free_energy_at_25_C_kJ_per_mol": {"ωB97M-V": 41.9, "PBE0-D3(BJ)": 57.7, "r²SCAN-D4": 47.7, "LC-ωPBE-D3(BJ)": 47.8, "ωB97M-V in C-PCM": 48.7}, "energy_without_thermal_terms_by_ωB97M-V_kJ_per_mol": -13.2, "centre": "Ge2", "centre's_charge": 0.7, "centre's_neighbours": [{"atoms": "Ge2–Ge3", "group": "GeH₄, which leaves", "length_ang": 4.094, "bond_order": 0, "charge": 0.39}, {"atoms": "Ge2–Ge1", "group": "GeH₃", "length_ang": 2.444, "bond_order": 0.94, "charge": 0.19}, {"atoms": "Ge2–O4", "group": "O(N)", "length_ang": 2.116, "bond_order": 0.37, "charge": -0.65, "hydrogen_bonds_accepted": 1}, {"atoms": "Ge2–O8", "group": "OH", "length_ang": 1.968, "bond_order": 0.52, "charge": -0.98, "hydrogen_bonds_accepted": 0}, {"atoms": "Ge2–H12", "group": "H", "length_ang": 1.544, "bond_order": 0.92, "charge": -0.12}, {"atoms": "Ge2–H13", "group": "H", "length_ang": 1.549, "bond_order": 0.9, "charge": -0.14}]}], "barrier": {"at_25_C_kJ_per_mol": {"ωB97M-V": 124.7, "PBE0-D3(BJ)": 128.2, "r²SCAN-D4": 117.4, "LC-ωPBE-D3(BJ)": 136.0, "ωB97M-V in C-PCM": 124.0}, "range_over_the_methods_kJ_per_mol": 18.6, "that_range_as_percent_of_ωB97M-V's_barrier": 15, "by_ωB97M-V_it_runs": "from the separate reactants to saddle 1", "its_parts_by_ωB97M-V_kJ_per_mol": {"energy_in_a_vacuum": 44.0, "the_continuum": 31.6, "zero_point_energy": -5.5, "thermal_enthalpy": -0.8, "minus_T_times_entropy": 55.4}, "the_same_rise_by_the_structures'_B3LYP-D4_kJ_per_mol": 129.3}, "rates": [{"celsius": 25, "barrier_by_ωB97M-V_kJ_per_mol": 124.7, "log10_of_the_rate_per_second_with_1_mol_per_L_of_etchant": {"ωB97M-V": -9.0, "PBE0-D3(BJ)": -9.7, "r²SCAN-D4": -7.8, "LC-ωPBE-D3(BJ)": -11.0, "ωB97M-V in C-PCM": -8.9}, "log10_of_the_dilute_rate_constant_from_the_separate_reactants_by_ωB97M-V_L_per_mol_s": -9.0}, {"celsius": 80, "barrier_by_ωB97M-V_kJ_per_mol": 135.0, "log10_of_the_rate_per_second_with_1_mol_per_L_of_etchant": {"ωB97M-V": -7.1, "PBE0-D3(BJ)": -7.6, "r²SCAN-D4": -6.0, "LC-ωPBE-D3(BJ)": -8.8, "ωB97M-V in C-PCM": -7.0}}], "net_reaction": {"about": "That bond's reaction with the neutral reagent, between separate molecules in the continuum with no explicit water, each at 1 mol/L but for water, which is pure. Against eight measured equilibria, ωB97M-V's net reactions are 28 kJ/mol (109%) too favourable for the four in which HF replaces a borate's OH, and 6 (47%) off on average for the rest.", "smiles": "NO + [GeH3][GeH2][GeH3] >> N[O][GeH2][GeH3] + [GeH4]", "free_energy_at_25_C_kJ_per_mol": {"ωB97M-V": 14.6, "PBE0-D3(BJ)": 27.8, "r²SCAN-D4": 15.8, "LC-ωPBE-D3(BJ)": 20.1, "CCSD(T)": 19.6, "ωB97M-V in C-PCM": 16.4}, "energy_without_thermal_terms_by_ωB97M-V_kJ_per_mol": 23.2}, "starts_in_the_search": 9170, "series": ["Ge–GeH₃, with H or GeH₃ on the centre, in which what changes is the number of GeH₃ groups on the centre", "Ge(GeH₃)–GeH₃, with H or OH on the centre, in which what changes is the number of OH groups on the centre", "Ge(GeH₃)–GeH₃, with H or F on the centre, in which what changes is the number of F groups on the centre", "MH₂ with two M′H₃ groups, one of which leaves, in which what changes is the elements M and M′", "GeH₂(GeH₃)–GeH₃ with each etchant"], "structures_ang": {"the separate cluster": ["Ge 0.078 -1.775 1.013", "Ge -0.942 0.286 0.205", "Ge 0.616 1.564 -1.163", "H 1.325 -1.458 1.865", "H -0.905 -2.591 1.881", "H 0.518 -2.656 -0.175", "H -2.202 -0.053 -0.624", "H -1.400 1.145 1.406", "H -0.028 2.865 -1.689", "H 1.074 0.728 -2.376", "H 1.867 1.945 -0.344"], "the reactants' complex": ["Ge 2.752 -0.470 -1.109", "Ge 1.549 1.549 -0.470", "Ge 0.761 1.460 1.833", "O -2.248 -1.120 0.174", "N -0.990 -1.533 -0.360", "O -2.500 1.399 -0.331", "O -0.643 -0.700 -2.911", "O -2.313 -1.674 2.674", "H 1.983 -1.738 -0.689", "H 2.984 -0.524 -2.633", "H 4.130 -0.496 -0.413", "H 2.487 2.768 -0.636", "H 0.352 1.780 -1.422", "H -0.172 2.647 2.153", "H -0.006 0.152 2.104", "H 1.962 1.518 2.801", "H -0.944 -2.556 -0.288", "H -0.251 -1.194 0.269", "H -2.381 0.399 -0.139", "H -1.615 1.712 -0.566", "H -0.209 0.162 -2.842", "H -0.754 -1.004 -1.946", "H -2.283 -1.438 1.669", "H -1.649 -1.099 3.079"], "held point 1": ["Ge 0.300 0.933 -1.326", "Ge -0.572 -1.063 -0.228", "Ge 3.420 -1.260 -0.310", "O -2.404 -0.778 0.002", "N -2.646 0.295 0.927", "O -0.592 1.577 2.482", "O 1.991 0.430 2.325", "O -3.469 -0.046 -2.432", "H 1.275 0.530 -2.448", "H -0.897 1.675 -1.960", "H 1.010 1.877 -0.344", "H -0.599 -2.317 -1.119", "H -0.054 -1.374 1.184", "H 4.624 -2.250 0.065", "H 2.757 -2.270 -1.362", "H 4.250 -0.458 -1.421", "H -3.327 -0.080 1.595", "H -3.147 1.013 0.392", "H -1.241 1.095 1.914", "H 0.270 1.130 2.343", "H 2.640 1.133 2.481", "H 2.345 -0.055 1.532", "H -3.113 -0.347 -1.562", "H -2.823 0.612 -2.730"], "intermediate 1": ["Ge 0.868 -0.901 -1.695", "Ge 1.931 -0.961 0.499", "Ge -2.560 1.259 -0.614", "O 0.941 0.055 1.703", "N 0.775 1.416 1.275", "O -1.330 -3.413 0.695", "O 2.412 2.557 -0.709", "O -1.623 -0.935 1.859", "H 1.867 -1.463 -2.726", "H -0.406 -1.764 -1.708", "H 0.507 0.544 -2.078", "H 1.893 -2.324 1.210", "H 3.346 -0.350 0.521", "H -2.747 0.676 -2.094", "H -3.890 2.155 -0.663", "H -1.597 2.453 -1.081", "H 0.836 1.967 2.136", "H -0.202 1.489 0.957", "H -0.871 -3.236 -0.140", "H -1.447 -2.518 1.100", "H 2.127 2.130 -1.531", "H 1.850 2.127 -0.009", "H -1.995 -0.321 1.173", "H -0.684 -0.641 1.920"], "saddle 1": ["Ge -2.102 0.483 0.080", "Ge -0.978 2.590 -0.387", "Ge -1.179 -3.446 1.163", "O 0.801 2.098 -0.586", "N 1.630 3.235 -0.892", "O 1.315 -1.934 0.041", "O 1.239 -0.257 -2.071", "O 1.762 0.350 1.402", "H -1.542 -0.137 1.370", "H -3.607 0.761 0.258", "H -1.899 -0.485 -1.096", "H -0.987 3.624 0.757", "H -1.360 3.270 -1.718", "H -2.524 -3.253 0.378", "H -1.109 -5.011 1.270", "H -1.618 -3.061 2.619", "H 2.111 2.981 -1.761", "H 2.354 3.233 -0.165", "H 0.226 -2.623 0.530", "H 2.035 -2.583 0.057", "H 1.282 -0.919 -1.326", "H 1.085 0.596 -1.613", "H 1.627 -0.522 0.935", "H 1.438 1.010 0.754"], "the products' complex": ["Ge 0.742 1.742 -0.774", "Ge -1.117 1.098 0.675", "Ge -1.817 -0.855 -2.854", "O 0.128 -0.308 1.649", "N 0.372 -1.498 0.915", "O 2.453 0.678 2.390", "O 2.179 -2.892 2.414", "O -2.376 2.428 -0.044", "H 0.270 2.141 -2.192", "H 1.468 2.976 -0.184", "H 1.810 0.635 -0.938", "H -1.226 1.737 2.077", "H -1.994 -0.122 0.295", "H -2.362 0.565 -2.626", "H -2.684 -1.869 -2.088", "H -1.862 -1.184 -4.359", "H 0.741 -1.236 -0.009", "H -0.539 -1.935 0.725", "H 1.566 0.302 2.093", "H -0.366 -0.937 -2.355", "H 1.504 -2.409 1.839", "H 2.742 -2.186 2.764", "H 2.913 0.892 1.566", "H -2.545 2.236 -0.979"]}, "run_times": ["search by a learned potential (OrbMol-v2) plus a model of solvation (24 atoms): 647 s on 32 vCPUs (AMD EPYC).", "convergence of saddles, with the descents to their ends, by B3LYP-D4 in C-PCM water, in PySCF, 5 runs (24 atoms): 178 to 906 s each on 8 vCPUs (AMD EPYC, Intel Xeon).", "relaxation of the lowest candidates by B3LYP-D4 in C-PCM water, in PySCF, 3 runs (24 atoms): 346 to 534 s each on 8 vCPUs (AMD EPYC, Intel Xeon).", "vibrations by B3LYP-D4 in C-PCM water, in PySCF, 5 runs (24 atoms): 845 to 962 s each on 16 vCPUs (AMD EPYC, Intel Xeon).", "def2-TZVPD single points in PySCF, in four functionals in SMD water, and in ωB97M-V also in C-PCM and a vacuum, 12 runs (5 to 24 atoms): 25 to 791 s each on 4 vCPUs (AMD EPYC).", "search by a learned potential (OrbMol-v2) plus a model of solvation, 3 runs (11 to 13 atoms): 45 to 217 s each on 16 vCPUs (AMD EPYC).", "relaxation of the lowest candidates by B3LYP-D4 in C-PCM water, in PySCF, 5 runs (5 to 13 atoms): 22 to 147 s each on 4 vCPUs (AMD EPYC).", "vibrations by B3LYP-D4 in C-PCM water, in PySCF, 5 runs (5 to 13 atoms): 15 to 227 s each on 4 vCPUs (AMD EPYC).", "search by a learned potential (OrbMol-v2) plus a model of solvation, 2 runs (5 atoms): 15 to 72 s each on 4 vCPUs (AMD EPYC)."]}